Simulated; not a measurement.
{"formula": "Al(IO3)3", "space_group": "P6_3", "property": "Seebeck coefficient against doping and temperature", "of": {"carriers": "electrons"}, "method": {"name": "Boltzmann equation at a constant relaxation time, on r²SCAN's bands with spin–orbit coupling", "program": "The DFT code and BoltzTraP2 26.3.1", "known_error": "In our only tests with gaps over 1 eV in r²SCAN, on three oxides and TiCoSb, whose gaps reach 2.2 eV, it fell short of all 14 measured coefficients, typically by a third."}, "notes": ["BoltzTraP2 interpolated the bands from 33 k-points that symmetry leaves distinct, and misses further points near the edges by about 4 meV.", "Each mass is that of one parabolic band with as many electrons and the same conductivity or Seebeck coefficient.", "The values without an axis are for grains of all orientations side by side.", "While one sign of carrier conducts, the coefficient depends on how the relaxation time changes with energy, and not on its length. The second set of values has scattering in proportion to the density of states, which in doped crystals missed measurements by more, nearly always falling short, and sometimes had the wrong sign.", "The highest power factor is sought among the dopings of 10¹⁷ to 10²¹ per cm³ that give the coefficient the carriers' own sign, and leave the Fermi level within 0.5 eV of the gap.", "Doping only moves the Fermi level in the static crystal's bands, which is crude at 10²¹ per cm³. Phonon drag and polarons are left out, and whether the crystal can be so doped or so heated isn't calculated.", "The remaining notes are on the crystal's structure and ground state.", "The gap in r²SCAN is typically 20 to 30% too narrow, by our tests."], "structure": {"cell": {"a": 9.018, "c": 5.25}, "sites": [["Al", "2b", "1/3", "2/3", 0], ["I", "6c", 0.0226, 0.3355, 0.6416], ["O", "6c", 0.0423, 0.2161, 0.8982], ["O", "6c", 0.132, 0.5498, 0.7941], ["O", "6c", 0.1935, 0.7103, 0.2218]], "relaxed_in": "r²SCAN", "starting_structure": "a calculated one from the Materials Project"}, "values": {"net_doping_per_cm3": [1e+18, 1e+19, 1e+20, 1e+21], "seebeck_coefficient_microvolt_per_K": {"300 K": [-535, -341, -179, -62], "600 K": [-676, -478, -286, -116], "900 K": [-737, -539, -342, -156]}, "seebeck_coefficient_with_scattering_by_density_of_states_microvolt_per_K": {"300 K": [-448, -252, -71, 42], "600 K": [-573, -375, -180, -8], "900 K": [-642, -444, -247, -60]}, "seebeck_coefficient_by_axis_microvolt_per_K": {"a": {"300 K": [-519, -325, -158, -49], "600 K": [-659, -461, -270, -106], "900 K": [-726, -528, -331, -149]}, "c": {"300 K": [-560, -367, -208, -72], "600 K": [-696, -498, -304, -124], "900 K": [-749, -550, -353, -163]}}, "conductivity_over_relaxation_time_1e18_per_ohm_m_s": {"300 K": [0.019, 0.19, 1.5, 7.0], "600 K": [0.0082, 0.081, 0.76, 5.0], "900 K": [0.005, 0.049, 0.48, 3.7]}, "conductivity_over_relaxation_time_by_axis_1e18_per_ohm_m_s": {"a": {"300 K": [0.018, 0.17, 1.3, 4.8], "600 K": [0.0065, 0.065, 0.59, 3.5], "900 K": [0.0037, 0.037, 0.35, 2.6]}, "c": {"300 K": [0.022, 0.22, 1.9, 12], "600 K": [0.011, 0.11, 1.1, 8.0], "900 K": [0.0075, 0.075, 0.73, 5.9]}}, "fermi_level_above_the_conduction_band_bottom_eV": {"300 K": [-0.1, -0.03, 0.04, 0.13], "600 K": [-0.29, -0.17, -0.04, 0.1], "900 K": [-0.5, -0.33, -0.15, 0.05]}, "conductivity_mass_in_electron_masses": {"300 K": [1.5, 1.5, 1.9, 4.0], "600 K": [3.4, 3.5, 3.7, 5.6], "900 K": [5.7, 5.7, 5.9, 7.6]}, "seebeck_mass_in_electron_masses": {"300 K": [1.4, 1.4, 1.7, 2.1], "600 K": [2.1, 2.1, 2.1, 2.2], "900 K": [2.2, 2.2, 2.2, 2.2]}, "highest_power_factor_over_relaxation_time_1e10_W_per_m_K2_s": {"300 K": 5.4, "600 K": 8.3, "900 K": 9.5}, "doping_at_that_power_factor_per_cm3": {"300 K": 3e+20, "600 K": 4e+20, "900 K": 7e+20}, "seebeck_coefficient_at_that_power_factor_microvolt_per_K": {"300 K": -132, "600 K": -180, "900 K": -189}, "gap_of_these_bands_eV": 3.92}, "ground_state": {"method": "r²SCAN", "program": "dft", "energy_above_hull_meV_per_atom": 0, "magnetic_order": "none"}, "notes_on_the_results": {"notes": ["The bands have a gap of 3.92 eV, against a gap of 4.00 eV without spin–orbit coupling.", "Within 0.3 eV of their bottom, the conduction bands have minima at Γ (one valley), at a point near k = (0.02, 0.27, 0.32) (2 valleys, in one spin–orbit branch, 0.10 eV higher), at a point near k = (0.5, 0, 0.29) (6 valleys, in one spin–orbit branch, 0.19 eV higher), at a point near k = (0.23, 0, 0) (one valley, in one spin–orbit branch, 0.22 eV higher) and further off at other points. Here k is in the reciprocal axes of the conventional cell. Valleys with a barrier of under 15 meV between them count as one. Where the coupling parts the spins, a valley that is named for a point may lie beside it.", "The remaining notes are on the crystal's structure and ground state.", "An estimate puts this formula's other structure higher. It rests on a stored DFT result in the DFT code's r²SCAN+rVV10, shifted by a fit to the scale of the DFT code's r²SCAN. Only the shift depends on a structure that a learned potential relaxed."]}, "run_times": {"this_property": ["r²SCAN+SOC single point with band energies, 3 runs (26 atoms, 45 k-points): from 18 s (bands at 3 k-points) to 2.2 min (bands at 54 k-points) on 16 vCPUs (Intel Xeon), summing to 3.2 min.", "BoltzTraP2, band interpolation and Boltzmann transport (26 atoms, 50 bands, 33 irreducible k-points): 8 s on 4 vCPUs (AMD EPYC).", "BoltzTraP2, band interpolation and search for valleys (26 atoms, 50 bands, 33 irreducible k-points): 2 s on 4 vCPUs (AMD EPYC).", "Together these used 52 vCPU-minutes."]}}